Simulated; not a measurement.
{"formula": "Cu2NiSiO5", "space_group": "C2/m", "property": "lattice thermal conductivity", "of": {"temperature_K": 300}, "method": {"name": "the phonons' Boltzmann equation with three-phonon, four-phonon and isotope scattering but none by spins, and wave-like tunnelling between branches, on forces from r²SCAN+U", "program": "The DFT code, phono3py 4.13 and FourPhonon 1.3, with our own scripts for the force constants", "known_error": "In our test of r²SCAN near 300 K on 44 crystals that are bonded in three dimensions, it lay typically 13% above single crystals' measured values and 50% above polycrystals', and one in ten was off by a factor of 2. None of those was a metal or a magnet, or held hydrogen."}, "notes": ["The crystal is taken as perfectly ordered, and any mixing of its elements on one kind of site, as in a solid solution, would usually lower the conductivity, and greatly if their masses differ widely.", "The conductivity is a mean over directions, for the perfect lattice as it is at 0 K, whether or not that survives to this temperature.", "The force constants were fitted to the forces in 40 randomly displaced supercells, with Born charges found by perturbation theory with PBEsol+U, on the crystal as relaxed in that, with a U of 7 eV on Cu and 6.2 eV on Ni.", "The strongest bonds set the cubic forces' share, which says little of a loosely held atom.", "The carriers' medians are weighted by the heat that each mode carries, and that of the free path needn't be the product of the other two. These medians follow whichever modes still carry the heat, so more scattering can raise them.", "The carriers' speed along a direction is only its part that way, and the figures that name no direction are of the mean.", "Branches are counted from the lowest at each wavevector.", "The phonons' mesh has 350 wavevectors, and a listed mode's share of the heat is that of all its equivalent wavevectors together. The modes nearest Γ also stand for the longer waves that the mesh misses, so their shares, and those of the lowest frequencies, depend on the mesh. The four-phonon rates are sampled at random, so the lifetime and share of a mode that is scattered mostly that way can be far off.", "Tunnelling between branches is in the conductivity, and is left out of the shares of the heat and of the medians.", "The grains' walls are taken to scatter every phonon. The values by axis within one grain have the bulk crystal's tunnelling.", "An element's sites are numbered in the order in which the structure lists them.", "The heat capacity and the diffusivity too are the vibrations' alone.", "Wavevectors q are in the reciprocal axes of the conventional cell.", "The remaining notes are on the crystal's structure and ground state.", "r²SCAN binds monovalent Cu in oxides too weakly against divalent Cu and the metal, by about 0.1 eV for each Cu atom in our test against measurement. So it makes Cu₂O unstable against CuO and Cu, though the real one is stable.", "r²SCAN+U can choose the wrong magnetic order, or give one to a crystal that really has none."], "caution": "The crystal's structure or ground state is in some doubt; see the notes after the results.", "values": {"conductivity_W_per_m_K": 5.2, "conductivity_by_axis_W_per_m_K": {"a": 5.2, "b": 4.4, "c": 7.7}, "principal_conductivities_W_per_m_K": [3.3, 4.4, 7.9], "isotopically_pure_conductivity_W_per_m_K": 5.2, "conductivity_in_100_nm_grains_W_per_m_K": 3.2, "conductivity_by_axis_within_one_100_nm_grain_W_per_m_K": {"a": 3.4, "b": 2.8, "c": 4.6}, "frequency_below_which_heat_is_carried_in_100_nm_grains_cm-1": {"50%": 70, "90%": 232}, "percent_of_heat_by_the_lowest_three_branches_in_100_nm_grains": 70, "lattice_thermal_diffusivity_mm2_per_s": 1.9, "isochoric_heat_capacity_MJ_per_m3_K": 2.67, "heat_carriers": {"median_free_path_nm": 60, "median_speed_km_per_s": 3.5, "median_lifetime_ps": 17, "percent_of_heat_capacity_that_carries_half_the_heat": 0.38}, "heat_carriers_along_the_best_direction": {"median_speed_km_per_s": 3.3, "median_lifetime_ps": 19, "percent_of_heat_capacity_that_carries_half_the_heat": 0.19}, "heat_carriers_along_the_worst_direction": {"median_speed_km_per_s": 2.3, "median_lifetime_ps": 17, "percent_of_heat_capacity_that_carries_half_the_heat": 0.16}, "frequency_below_which_heat_is_carried_cm-1": {"50%": 61, "90%": 162}, "percent_of_heat_by_frequency_cm-1": {"0 to 50": 43, "50 to 100": 38, "100 to 150": 8, "150 to 200": 4, "200 to 250": 2, "250 to 300": 1, "over 300": 4}, "percent_of_heat_by_branch": {"1": 23, "2": 33, "3": 27, "4": 2, "5": 1, "6": 1, "7 to 54": 14}, "modes_that_carry_the_most_heat": [{"branch": 3, "at": "q = (1/5, 0, −1/5)", "equivalent_wavevectors": 2, "frequency_cm-1": 70, "speed_km_per_s": 7.5, "lifetime_ps": 20, "percent_of_heat": 5.3}, {"branch": 3, "at": "q = (0, 0, 1/5)", "equivalent_wavevectors": 2, "frequency_cm-1": 66, "speed_km_per_s": 6.9, "lifetime_ps": 24, "percent_of_heat": 5.3}, {"branch": 2, "at": "q = (1/5, 1/7, 0)", "equivalent_wavevectors": 4, "frequency_cm-1": 39, "speed_km_per_s": 3.5, "lifetime_ps": 47, "percent_of_heat": 4.3}, {"branch": 1, "at": "q = (1/5, 0, −1/5)", "equivalent_wavevectors": 2, "frequency_cm-1": 34, "speed_km_per_s": 3.7, "lifetime_ps": 60, "percent_of_heat": 3.9}, {"branch": 2, "at": "q = (0, 1/7, 0)", "equivalent_wavevectors": 2, "frequency_cm-1": 30, "speed_km_per_s": 3.8, "lifetime_ps": 62, "percent_of_heat": 3.8}, {"branch": 3, "at": "q = (1/5, 0, 0)", "equivalent_wavevectors": 2, "frequency_cm-1": 45, "speed_km_per_s": 5.8, "lifetime_ps": 23, "percent_of_heat": 3.3}, {"branch": 3, "at": "q = (0, 1/7, 0)", "equivalent_wavevectors": 2, "frequency_cm-1": 49, "speed_km_per_s": 6.2, "lifetime_ps": 21, "percent_of_heat": 3.3}, {"branch": 1, "at": "q = (0, 0, 1/5)", "equivalent_wavevectors": 2, "frequency_cm-1": 30, "speed_km_per_s": 3.5, "lifetime_ps": 56, "percent_of_heat": 3.2}], "heat_capacity_weighted_anharmonic_linewidth_percent_of_frequency": 2.9, "cubic_forces_at_classical_thermal_displacements_percent_of_harmonic": 15, "four_phonon_percent_of_heat_carrying_phonons_scattering": 16, "tunnelling_percent_of_conductivity": 8}, "structure": {"cell": {"a": 9.343, "b": 6.249, "c": 7.91, "beta": 118.78}, "sites": [["Cu", "4e", 0.25, 0.25, 0], ["Cu", "4i", 0.1122, 0, 0.1997], ["Ni", "4h", 0, 0.2624, 0.5], ["Si", "4i", 0.2719, 0, 0.648], ["O", "4i", 0.1048, 0, 0.4335], ["O", "4i", 0.1288, 0, 0.9702], ["O", "4i", 0.4353, 0, 0.6276], ["O", "8j", 0.2433, 0.2174, 0.7447]], "relaxed_in": "r²SCAN+U (U = 2.4 eV on Ni)", "starting_structure": "a calculated one from the Open Quantum Materials Database"}, "ground_state": {"method": "r²SCAN+U", "program": "dft", "energy_above_hull_meV_per_atom": 42, "magnetic_order": "antiferromagnetic"}, "notes_on_the_results": {"notes": ["The direction of the lowest principal value lies 12° from the normal to b and c.", "The forces are those of the antiferromagnetic state that was calculated, at 0 K. Its spins then have less symmetry than the crystal, so the fit averages the force constants over their domains, and misses the harmonic forces by 0.8%. Heat that the spins carry is left out, and so is their scattering of phonons. That scattering would lower the lattice's part, above all where the spins are disordered. In our test at 300 K, MnF₂, MnO and MnTe, and NiO and Fe₂O₃ with a U, came out at 0.7 to 1.4 times their measured conductivities, but Cr₂O₃ at 3.4 times.", "The conductivity would be 21% higher without four-phonon scattering, and unchanged in the relaxation-time approximation.", "Our own correction for the longest sound waves, which phono3py's mesh samples poorly, gives 21% of the conductivity.", "Tunnelling isn't calculated again for the mean values without four-phonon scattering, with one isotope of each element and in grains, but is held at 0.41 W/(m K).", "By the fitted force constants, the lowest optical mode at Γ is 108 cm⁻¹, moving the atoms mostly along b, with 97% of its kinetic energy on Cu (97% on Cu2); and the lowest mode of the waves that double the cell, at the zone-boundary point q = (1, 0, 0), is 43 cm⁻¹, moving the atoms mostly along b, with 86% of its kinetic energy on Cu (61% on Cu2 and 25% on Cu1) and 11% on O.", "A separate calculation of its harmonic spectrum, by frozen waves, found no imaginary mode at its own wavevectors.", "The remaining notes are on the crystal's structure and ground state.", "In its magnetic order, a distortion shifts atoms by up to 0.02 Å, which is averaged out in the structure that is given.", "The crystal has moments on Cu, which has no U, and in our tests on such compounds the gap in r²SCAN+U was typically a third of HSE06's."]}, "run_times": {"this_property": ["Drawing of randomly displaced supercells: 3 s on 4 vCPUs (AMD EPYC).", "r²SCAN+U single point, 44 runs (spin-polarised): from 63 s (108 atoms, 2×2×2 k-mesh) to 6.5 min (180 atoms, 6 k-points) on 16 vCPUs, summing to 1.8 h.", "PBEsol+U single point, 2 runs (36 atoms, 24 k-points, spin-polarised): 30 to 44 s each on 4 vCPUs (AMD EPYC).", "PBEsol+U single point (36 atoms, 100 k-points, spin-polarised): 44 s on 16 vCPUs (AMD EPYC).", "PBEsol+U search for the lowest filling of the orbitals (36 atoms, 8 k-points, spin-polarised, light settings): 49 s on 4 vCPUs (AMD EPYC).", "PBEsol+U relaxation (36 atoms, 24 k-points, spin-polarised, 5 steps): 26 s on 16 vCPUs (AMD EPYC).", "PBEsol+U single point with band energies, 3 runs (36 atoms, 100 k-points, spin-polarised): from 83 s (bands at 27 k-points) to 5.6 min (bands at 72 k-points) on 16 vCPUs, summing to 8.8 min.", "PBEsol+U DFPT permittivity and Born charges with their ground state (36 atoms, 36 k-points, 96-point k-mesh for the field's response in a reduced basis, spin-polarised): 16 min on 16 vCPUs (AMD EPYC).", "phono3py and FourPhonon, phonon Boltzmann transport with three-phonon scattering and randomly sampled four-phonon processes, after a fit of force constants to given forces (18 atoms, 350 three-phonon q-points): 4.8 min on 16 vCPUs (AMD EPYC).", "Together these used 36 vCPU-hours."]}}